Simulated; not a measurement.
{"formula": "Rb2LiSbS4", "space_group": "Fddd", "property": "refractive index and optical absorption", "method": {"name": "r²SCAN+rVV10 by independent particles, moved to HSE06's gap, without excitons, local fields, phonons or spin–orbit coupling", "program": "dft", "known_error": "In our tests on 54 crystals with direct gaps over 1.2 eV, it missed the refractive index measured below the gap by 3% on average, while Abbe numbers were about a quarter too high, and absorption near the edge was often only half the measured."}, "notes": ["If p, d or f levels of Sb form a band edge, spin–orbit coupling mixes them, which can brighten a weak or forbidden transition, though not one that parity forbids, and can shrink the spread between polarisations.", "The onsets share the error of HSE06's gap. In our tests on 150 semiconductors to which it gave 1 to 4 eV, HSE06 missed the measured gap by 0.3 eV on average, and was up to about 1 eV too narrow in ionic ones.", "The remaining notes are on the crystal's structure and ground state.", "The gap in r²SCAN+rVV10 is typically 20 to 30% too narrow, by our tests."], "structure": {"origin_choice": 2, "cell": {"a": 5.884, "b": 13.461, "c": 23.767}, "sites": [["Rb", "16g", 0.125, 0.125, 0.3035], ["Li", "8a", 0.125, 0.125, 0.125], ["Sb", "8b", 0.125, 0.125, 0.625], ["S", "32h", 0.1118, 0.2726, 0.8217]], "relaxed_in": "r²SCAN+rVV10", "starting_structure": "a calculated one from the Alexandria database"}, "values": {"refractive_index_at_long_wavelengths": 1.98, "electronic_permittivity": 3.91, "refractive_index_at_589_nm": 2.06, "refractive_index_at_589_nm_by_polarisation": {"along a": 2.07, "along b": 2.08, "along c": 2.02}, "birefringence_at_long_wavelengths": 0.048, "birefringence_at_589_nm": 0.055, "abbe_number": 16, "onset_of_direct_absorption_at_1_per_μm_eV": 3.37, "onset_above_band_gap_eV": 0.3, "onset_of_direct_absorption_at_10_per_μm_eV": 3.72, "direct_absorption_at_589_nm_per_μm": 0, "efficiency_of_an_ideal_solar_cell_0.5_μm_thick_by_direct_absorption_percent": 1.9}, "ground_state": {"method": "r²SCAN+rVV10", "program": "dft", "energy_above_hull_meV_per_atom": 49, "magnetic_order": "none"}, "notes_on_the_results": {"notes": ["Every transition is moved up by 0.72 eV, which makes the least direct gap 3.16 eV, as in HSE06. The band gap in HSE06 is 3.07 eV, and without phonons nothing is absorbed between the two.", "The transition across r²SCAN+rVV10's least direct gap, at Γ, is weak: its Kane energy 2|p|²/m is 0.13 eV, as a mean over polarisations (0.38 along a, 0.00 along b and 0.00 along c). The first transition at that point whose mean Kane energy is 1 eV or more lies 0.37 eV higher.", "Some polarisation reaches 1 per μm at 3.32 eV, and at 3.50 eV all of them do, a spread of 0.18 eV. By axis, it is first reached at 3.50 eV along a, 3.49 eV along b and 3.32 eV along c.", "Up to 10 eV, the mean ε₂, smoothed by 0.1 eV, has peaks of 2.1 at 3.9 eV, 8.9 at 7.0 eV and 6.3 at 8.7 eV.", "Sunlight (AM1.5G) offers 1.5 mA/cm² above the band gap of 3.07 eV, of which a film 500 nm thick on a mirror, with no reflection at its front, absorbs 0.8 by direct transitions. With only the radiative loss of a perfect absorber with that gap, a film's efficiency would be 1.9%."]}, "run_times": {"this_property": ["HSE06 single point with band energies (16 atoms, 24 k-points, bands at 3 k-points): 32 s on 16 vCPUs (Intel Xeon).", "r²SCAN+rVV10 single point with independent-particle optics (16 atoms, 48 k-points, 24-point k-mesh for the optics, 143 bands, k·p interpolation between the k-points): 1.7 min on 4 vCPUs (Intel Xeon).", "r²SCAN+rVV10 single point with independent-particle optics (16 atoms, 48 k-points, 1 k-point for the optics, 30 empty bands): 64 s on 4 vCPUs (Intel Xeon).", "Together these used 19 vCPU-minutes."]}}